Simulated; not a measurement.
{"formula": "CaTi(BO3)2", "space_group": "R-3", "property": "electric field gradients and quadrupole couplings", "method": {"name": "r²SCAN", "program": "dft", "known_error": "In our tests on 74 crystals, 83 quadrupole couplings of various elements lay typically 10% from the measured ones, and within 25% four times in five, though small ones can be far off."}, "notes": ["The gradients are for atoms at rest. Vzz is the tensor's principal value of largest size. A coupling is the size of eQVzz/h, for the isotope's tabulated quadrupole moment Q (Stone, IAEA, INDC(NDS)-0833, 2021).", "The remaining notes are on the crystal's structure and ground state.", "In a wide-gap oxide of Ti, V, Nb, Ta, Mo or W, the gap in r²SCAN is typically 0 to 15% below the measured edge of absorption, by our tests."], "caution": "Some of these results are doubtful; see the notes after them.", "structure": {"cell": {"a": 4.816, "c": 15.602}, "sites": [["Ca", "3a", 0, 0, 0], ["Ti", "3b", 0, 0, 0.5], ["B", "6c", 0, 0, 0.2385], ["O", "18f", 0.0273, 0.4082, 0.9071]], "relaxed_in": "r²SCAN", "starting_structure": "a calculated one, made by putting other elements into a structure from the Materials Project or the Crystallography Open Database and relaxing it with the learned potential PET-OMat"}, "values": {"sites": {"Ca": {"Vzz_1e21_V_per_m2": -1.4, "asymmetry": 0.0, "isotope": "43Ca", "quadrupole_coupling_size_MHz": 1.38, "highest_NQR_line_MHz": 0.296}, "Ti": {"Vzz_1e21_V_per_m2": -0.69, "asymmetry": 0.0, "isotope": "49Ti", "quadrupole_coupling_size_MHz": 4.09, "highest_NQR_line_MHz": 0.877}, "B": {"Vzz_1e21_V_per_m2": 2.76, "asymmetry": 0.0, "Vzz_axis": "along c", "isotope": "11B", "quadrupole_coupling_size_MHz": 2.71, "highest_NQR_line_MHz": 1.35}, "O": {"Vzz_1e21_V_per_m2": 5.52, "asymmetry": 0.93, "isotope": "17O", "quadrupole_coupling_size_MHz": 3.42, "highest_NQR_line_MHz": 0.914}}}, "ground_state": {"method": "r²SCAN", "program": "dft", "energy_above_hull_meV_per_atom": 7, "magnetic_order": "none"}, "notes_on_the_results": {"notes": ["By Löwdin's projections, B's p orbital along the axis of Vzz holds 0.51 electrons, and the two across it 0.64 each on average. These counts move charge from anions to cations, so they compare only between sites with like neighbours, and to about 0.03 electron. In our tests an imbalance of under 0.2 electron followed the gradient poorly.", "Where the asymmetry is near 1, Vzz's sign and axis say little."]}, "run_times": {"this_property": ["r²SCAN single point with electric field gradients (10 atoms, 432 k-points): 10 s on 4 vCPUs (AMD EPYC).", "r²SCAN single point (10 atoms, 432 k-points): 11 s on 4 vCPUs (AMD EPYC).", "Together these used 84 vCPU-seconds."]}}